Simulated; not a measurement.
{"formula": "PbZnP2O7", "space_group": "P2_1/c", "property": "spin–orbit splittings at the band edges", "method": {"name": "r²SCAN with spin–orbit coupling", "program": "dft", "known_error": "In our tests on 11 semiconductors with no atom heavier than tellurium, r²SCAN's split-off energies were typically 5% under the measured ones (in Carrier and Wei, arXiv:cond-mat/0403409), while its gaps are usually too narrow, and its spin splittings have had only one test against measurement (Sakano et al., arXiv:1205.3005)."}, "notes": ["The bands, and so the gap, were made self-consistent with spin–orbit coupling, with no atom moved.", "The crystal has an inversion, which with time reversal keeps every level twofold, so no band's spins are split.", "Coordinates of k are in the reciprocal axes of the conventional cell.", "The remaining notes are on the crystal's structure and ground state.", "The gap in r²SCAN is typically 20 to 30% too narrow, by our tests.", "With spin–orbit coupling a gap in r²SCAN is usually too narrow, so it needn't be nearer the real one than the gap without."], "caution": "The crystal's structure or ground state is in some doubt; see the notes after the results.", "values": {"r²SCAN_gap_without_the_coupling_eV": 4.92, "r²SCAN_gap_with_the_coupling_eV": 4.43, "valence_top_at": "near k = (0.12, 0, 0.29)", "conduction_bottom_at": "Γ", "valence_spin_splitting_meV": 0, "valence_spin_splitting_coefficient_α_eV_Å": 0, "conduction_spin_splitting_meV": 0, "conduction_spin_splitting_coefficient_α_eV_Å": 0}, "structure": {"cell": {"a": 5.331, "b": 8.298, "c": 13.917, "beta": 112.42}, "sites": [["Pb", "4e", -0.014, 0.1704, 0.2792], ["Zn", "4e", 0.2762, 0.1503, 0.6061], ["P", "4e", 0.3403, 0.6988, 0.0189], ["P", "4e", 0.415, 0.5363, 0.6639], ["O", "4e", 0.1114, 0.6864, 0.912], ["O", "4e", 0.1788, 0.562, 0.6976], ["O", "4e", 0.284, 0.5977, 0.1006], ["O", "4e", 0.3263, 0.1196, 0.7629], ["O", "4e", 0.334, 0.6151, 0.551], ["O", "4e", 0.3775, 0.1665, 0.48], ["O", "4e", 0.4764, 0.1397, 0.1528]], "relaxed_in": "r²SCAN", "starting_structure": "a measured one from the Crystallography Open Database"}, "ground_state": {"method": "r²SCAN", "program": "dft", "energy_above_hull_meV_per_atom": 0, "magnetic_order": "none"}, "notes_on_the_results": {"notes": ["Without the coupling, neither edge is a threefold level that lies clear of the other bands, so no split-off energy is given.", "The remaining notes are on the crystal's structure and ground state.", "The ground state's band edges weren't searched for again with spin–orbit coupling, so its gap with that may be too wide."]}, "run_times": {"this_property": ["r²SCAN+SOC single point with band energies (44 atoms, 24 k-points, with a search for the band edges over many further k-points): 37 s on 16 vCPUs (AMD EPYC)."]}}